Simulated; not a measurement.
{"formula": "V2O3(SeO3)2", "space_group": "P2_1/c", "property": "point defect", "of": {"defect": "W on V's site", "site": ["V", "4e", 0.0385, 0.1688, 0.4253]}, "method": {"name": "r²SCAN+rVV10 supercell at one k-point, searched from several starting structures in PBEsol, relaxed in VASP, given its energies by single points in our DFT code, corrected for its size, and set against HSE06's band edges", "program": "VASP 6.6.1 for the supercells' structures, with our DFT code for their energies, our DFT code for the band edges and the permittivity, and pydefect 0.10.1 for the correction", "known_error": "Twenty donors' levels were 0.15 eV from measured ones on average, but the seven deeper than 0.1 eV were 0.4 off and the worst 1.4; formation energies were 0.5 eV off for Schottky and Frenkel pairs, nearly all in halides, and a like calculation of neutral oxygen vacancies was 0.8 eV off. All those tests but the oxygen vacancies' had VASP's energies for the supercells, and not our DFT code's. The cells weren't relaxed again in our DFT code, which would usually change the energies only slightly. A capture's relaxation and emission peak are more sensitive to that."}, "notes": ["Charges from +1 to −1 were calculated, in a supercell of 104 atoms whose images lie 9.9 Å apart. There, at one mean-value k-point, away from Γ, VASP relaxed eleven defect structures with PBEsol, and then, with r²SCAN+rVV10, the best at each charge that the defect held. A relaxation stops, often at its first step in the second functional, once it is predicted to gain under 4 meV more in the first or 8 meV in the second, and that gain is counted. One that runs out of steps may have up to 50 meV left. The size correction (after Kumagai and Oba) uses a static permittivity of 5 to 26 by axis. Of two sites it is on the one that is lowest at a charge of +1, by 0.15 eV in PBEsol. Its other charges were started only there, and on another site its levels may differ.", "Only the nearest neighbours are listed, so longer bonds may be left out. In such a compound of V, HSE06's gap may be too wide as well as too narrow, and the levels' depths err with it. The edges' error also passes into the formation energies of charged states, and of those with a shallow or localised carrier.", "Spin–orbit coupling is left out, though it is strong in the 5d shell of W, so any level or spin that involves that shell is less sure.", "The remaining notes are on the crystal's structure and ground state.", "In our tests on thirteen oxides of pentavalent V, the gap in r²SCAN was from 13% narrower than the measured one to 30% wider, and more often wider."], "caution": "Some of these results are doubtful; see the notes after them.", "values": {"host_band_gap_eV": 3.3, "stable_charges": [1, 0], "further_charges_may_be_stable": true, "transition_levels": [{"charges": "+1/0", "above_valence_band_eV": 2.48, "below_conduction_band_eV": 0.82}], "formation_energy_with_fermi_level_at_valence_band_top_eV": {"+1": -1.89, "0": 0.59}, "formation_energy_with_fermi_level_in_mid_gap_eV": -0.24, "growth_for_these_energies": {"favours_the_defect": "most", "chemical_potentials_from_elements_at_0_K_eV": {"W": -5.94, "V": -6.07}, "in_equilibrium_with": ["elemental Se", "solid SeO₂ from the Materials Project", "solid WO₃ from the Materials Project"]}, "unpaired_electrons": {"+1": 0, "0": 1}, "capture_of_a_carrier": {"charge_before": 0, "captures": "hole", "zero_phonon_line_eV": 2.48, "relaxation_energy_eV": null, "mean_phonon_energy_meV": null, "huang_rhys_factor": null, "classical_barrier_to_nonradiative_capture_eV": null, "emission_peak_if_radiative_eV": null, "emission_width_at_300_K_eV": null}}, "structure": {"cell": {"a": 7.046, "b": 7.008, "c": 13.91, "beta": 101.2}, "sites": [["V", "4e", 0.0385, 0.1688, 0.4253], ["V", "4e", 0.388, 0.1286, 0.6313], ["Se", "4e", 0.0435, 0.72, 0.3581], ["Se", "4e", 0.4016, 0.6787, 0.6266], ["O", "4e", 0.0643, 0.537, 0.8412], ["O", "4e", 0.0918, 0.6967, 0.4829], ["O", "4e", 0.1708, 0.1707, 0.8932], ["O", "4e", 0.1864, 0.0618, 0.5305], ["O", "4e", 0.2023, 0.7355, 0.1656], ["O", "4e", 0.2025, 0.1924, 0.1654], ["O", "4e", 0.4672, 0.0974, 0.766], ["O", "4e", 0.4717, 0.7281, 0.4073], ["O", "4e", 0.4924, 0.1029, 0.3867]], "relaxed_in": "r²SCAN+rVV10", "starting_structure": "a calculated one from the Materials Project"}, "ground_state": {"method": "r²SCAN+rVV10", "program": "our DFT code", "energy_above_hull_meV_per_atom": 0, "magnetic_order": "none"}, "notes_on_the_results": {"notes": ["Aligned by the mean electrostatic potential, HSE06's valence-band top lies 0.55 eV below r²SCAN+rVV10's, and its conduction-band bottom 0.56 eV above r²SCAN+rVV10's, whose gap is 2.20 eV with the supercell's settings. Unless it is said below, a deep level stays put while those edges move, so its depth changes by that edge's shift.", "The formation energies and levels are from single points in our DFT code with r²SCAN+rVV10, at the same k-point, on the structures that VASP relaxed: the perfect cell's and the defect's at charges of +1 and 0. The elements' energies are our DFT code's too, as the chemical potentials are. The structures, the spins, the orbitals that decide which states count and the relaxation that follows a capture are VASP's. So are r²SCAN's own gap and band edges above, and the energy by which the perfect crystal traps a carrier, which therefore compares only roughly with the energies here.", "At a charge of +1, it has 5 O at 1.71 to 2.00 Å, where V had 5 O at 1.58 to 1.97 Å. At a charge of 0, with one unpaired electron and 75% of the atoms' spin on two V, it has 5 O at 1.71 to 1.99 Å, where V had 5 O at 1.58 to 1.97 Å.", "At a charge of 0 the defect can capture a hole from the valence-band top, which frees 2.48 eV. The energy that the atoms then give to phonons is too sensitive to the small forces that were left on the initial structure, so it isn't given, and nor is what follows from it. Any error in HSE06's gap passes into these energies. Transitions within W's own d or f shells weren't calculated. The hole is taken from its band's edge, though by this method it first traps itself in this crystal, by 0.55 eV, which would lower the zero-phonon line by as much.", "Where W has a partly filled d or f shell, its levels are less sure, since r²SCAN misplaces such a shell. At a charge of −1 the extra electrons spread widely from each of the search's usual starting structures that settled in PBEsol, whose conduction band lies too low. So four distorted starting structures were relaxed again at a k-point where that band lies 0.06 eV higher. None gave a settled structure with those electrons localised in the gap. A DX centre isn't ruled out.", "O₂ is taken as no richer than at 1000 K and 1 bar, and all else is at 0 K. With the Fermi level less than 1.89 eV above the valence-band top its energy is below zero, so it would form until it had pushed the Fermi level back.", "The remaining notes are on the crystal's structure and ground state.", "Learned potentials relaxed some other structures of this formula and put them higher, and DFT didn't calculate them, so one may still be lower."]}, "run_times": {"this_property": ["Our DFT code, r²SCAN single point, 2 runs (52 atoms): 10 s (18 k-points) and 24 s (72 k-points) on 16 vCPUs (AMD EPYC).", "Our DFT code, r²SCAN single point with band energies, 3 runs (52 atoms): from 13 s (18 k-points, bands at 5 k-points) to 37 s (18 k-points, bands at 66 k-points) on 16 vCPUs (AMD EPYC), summing to 64 s.", "Our DFT code, HSE06 single point (52 atoms, 18 k-points): 4.8 min on 32 vCPUs (AMD EPYC).", "Our DFT code, r²SCAN DFPT Γ-point phonons, permittivity and Born charges with their ground state (52 atoms, 24 k-points, further k-points of its own for the field's response): 5.8 min on 16 vCPUs (AMD EPYC).", "pydefect, finite-size charge corrections, 12 runs: 2 to 4 s each on 4 vCPUs (AMD EPYC), summing to 35 s.", "Our DFT code, r²SCAN+rVV10 single point, 3 runs (104 atoms, 1 k-point): from 41 s (charged cell) to 2.0 min (spin-polarised) on 4 vCPUs (Intel Xeon), summing to 3.4 min.", "Our DFT code, r²SCAN+rVV10 single point with band energies (52 atoms, 32 k-points, bands at 4 k-points): 68 s on 4 vCPUs (Intel Xeon).", "Its runs, timed or not, include those on the perfect crystal, and any on an element, but not those behind its hull of competing phases."]}}